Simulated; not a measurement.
{"formula": "Cu3ZnF8", "space_group": "P1", "property": "phonon spectrum", "method": {"name": "harmonic phonons by finite displacements in r²SCAN", "program": "The DFT code for the forces and phonopy 4.13 for the interpolation, with our own scripts for the force constants and sums", "known_error": "In our tests of r²SCAN on magnetic insulators, mostly with a U, the highest optical frequency at Γ, without any longitudinal shift, was typically 1% from the measured one and at worst 35% (17 crystals), and the entropy, which lacks the spins' part, up to 22% too low (4)."}, "notes": ["The force constants are from frozen waves at 8 distinct wavevectors, on a superlattice that is at least 7 Å across.", "The LO–TO splitting is from Born charges and ε∞ found by perturbation theory with PBEsol+U, on the crystal as relaxed in PBEsol+U, with a U of 7 eV on Cu, so the longitudinal modes and the highest frequency are less sure than the rest.", "The optical frequencies at Γ are without the shift of the longitudinal modes.", "The sums over the modes are given whether or not the crystal survives to each temperature, and leave out anharmonicity, thermal expansion and the spins' part.", "An instability between the calculated wavevectors could be missed, as could a weak one to a uniform strain.", "The Debye temperature is that of a Debye spectrum with the same mean frequency, and can lie far from the usual one, which rests on the sound waves.", "The dispersion's lines are in the reciprocal axes of the conventional cell, and run from Γ up to the wave that doubles the primitive cell. A point with * is interpolated, which is least sure for the lowest branches, and can make a real mode imaginary. At ζ = 0 the longitudinal modes have their shift for that direction. On a superlattice under 10 Å across, a low mode with * can be off by half or more, as one was in our test of HfVGe. Here the interpolation may well make the lowest modes too soft.", "Wavevectors q are in the reciprocal axes of the conventional cell.", "The remaining notes are on the crystal's structure and ground state.", "r²SCAN can choose the wrong magnetic order, or give one to a crystal that really has none."], "caution": "Some of these results are doubtful; see the notes after them.", "values": {"has_imaginary_modes": false, "highest_frequency_cm-1": 641, "optical_frequencies_at_gamma_cm-1": [78, 86, 94, 106, 111, 122, 136, 136, 146, 155, 169, 175, 176, 195, 198, 216, 227, 234, 258, 280, 289, 327, 342, 359, 384, 416, 434, 458, 474, 483, 569, 577, 587], "highest_longitudinal_frequency_at_gamma_cm-1": 641, "frequencies_at_zone_boundary_cm-1": {"q = (0, 0, 1/2)": [24, 39, 59, 63, 70, 84, 98, 114, 130, 135, 142, 149, 163, 167, 173, 184, 196, 209, 218, 234, 263, 267, 277, 295, 303, 326, 353, 380, 431, 445, 464, 483, 488, 574, 586, 624], "q = (1/2, 0, 1/2)": [40, 55, 69, 77, 93, 101, 110, 123, 127, 140, 152, 156, 166, 179, 195, 199, 206, 216, 235, 244, 272, 286, 304, 308, 320, 326, 345, 358, 412, 420, 468, 471, 505, 516, 578, 604], "q = (1/2, 0, 0)": [41, 46, 76, 90, 96, 102, 112, 114, 120, 134, 137, 161, 166, 176, 182, 199, 212, 219, 230, 249, 272, 290, 308, 315, 320, 331, 352, 361, 409, 419, 465, 471, 507, 532, 570, 588], "q = (0, 1/2, 0)": [48, 50, 59, 70, 87, 101, 104, 108, 121, 129, 134, 141, 148, 164, 171, 178, 204, 213, 222, 238, 257, 262, 276, 301, 309, 346, 375, 379, 427, 448, 469, 482, 485, 577, 578, 587], "q = (1/2, 1/2, 1/2)": [50, 68, 71, 79, 92, 98, 102, 119, 120, 136, 143, 152, 164, 175, 184, 196, 210, 221, 232, 254, 275, 290, 302, 311, 325, 329, 342, 360, 406, 434, 463, 475, 501, 517, 578, 601], "q = (1/2, 1/2, 0)": [52, 66, 70, 74, 88, 98, 104, 115, 121, 137, 143, 155, 157, 163, 185, 198, 203, 216, 233, 241, 272, 292, 310, 316, 322, 341, 356, 362, 405, 434, 462, 470, 505, 524, 570, 588], "q = (0, 1/2, 1/2)": [53, 58, 66, 70, 81, 92, 102, 115, 122, 133, 137, 144, 163, 171, 174, 178, 188, 217, 223, 241, 248, 267, 281, 300, 314, 327, 348, 371, 426, 449, 463, 481, 486, 585, 588, 601]}, "dispersion_cm-1": {"(ζ, 0, 0)": {"ζ = 0": [0, 0, 0, 78, 86, 95, 106, 113, 129, 136, 144, 150, 163, 169, 176, 180, 195, 200, 217, 227, 238, 259, 286, 297, 331, 342, 359, 388, 422, 438, 465, 476, 527, 569, 578, 619], "ζ = 1/4*": [36, 41, 58, 70, 93, 103, 109, 119, 126, 139, 143, 162, 171, 181, 185, 193, 197, 211, 218, 236, 255, 268, 293, 300, 326, 334, 352, 372, 415, 429, 465, 476, 517, 558, 572, 604], "ζ = 1/2": [41, 46, 76, 90, 96, 102, 112, 114, 120, 134, 137, 161, 166, 176, 182, 199, 212, 219, 230, 249, 272, 290, 308, 315, 320, 331, 352, 361, 409, 419, 465, 471, 507, 532, 570, 588]}, "(0, ζ, 0)": {"ζ = 0": [0, 0, 0, 78, 89, 95, 106, 113, 127, 136, 143, 150, 155, 173, 176, 181, 197, 215, 223, 233, 253, 271, 280, 293, 331, 352, 364, 392, 425, 441, 467, 483, 488, 576, 580, 588], "ζ = 1/4*": [25, 30, 51, 74, 88, 92, 101, 119, 127, 132, 138, 142, 156, 163, 173, 184, 196, 214, 228, 238, 253, 265, 278, 293, 329, 342, 372, 385, 426, 446, 468, 482, 486, 577, 578, 587], "ζ = 1/2": [48, 50, 59, 70, 87, 101, 104, 108, 121, 129, 134, 141, 148, 164, 171, 178, 204, 213, 222, 238, 257, 262, 276, 301, 309, 346, 375, 379, 427, 448, 469, 482, 485, 577, 578, 587]}, "(0, 0, ζ)": {"ζ = 0": [0, 0, 0, 78, 87, 95, 106, 113, 122, 136, 141, 149, 156, 170, 176, 180, 196, 203, 218, 228, 235, 260, 283, 289, 330, 352, 364, 385, 431, 435, 461, 480, 483, 577, 586, 640], "ζ = 1/4*": [15, 26, 57, 74, 76, 89, 99, 112, 123, 131, 141, 149, 160, 169, 173, 184, 196, 204, 220, 234, 248, 263, 280, 289, 327, 332, 357, 384, 430, 442, 463, 483, 484, 576, 586, 632], "ζ = 1/2": [24, 39, 59, 63, 70, 84, 98, 114, 130, 135, 142, 149, 163, 167, 173, 184, 196, 209, 218, 234, 263, 267, 277, 295, 303, 326, 353, 380, 431, 445, 464, 483, 488, 574, 586, 624]}}, "density_of_states": {"bin_width_cm-1": 40, "percent_of_modes": [2, 9, 11, 11, 12, 9, 6, 8, 7, 3, 5, 5, 3, 2, 5, 2]}, "mean_frequency_cm-1": 259, "mean_frequency_by_element_cm-1": {"Cu": 206, "Zn": 184, "F": 288}, "debye_temperature_of_the_mean_frequency_K": 496, "widest_gap_cm-1": 9, "branch_groups": [{"branches": 28, "range_cm-1": [0, 398], "kinetic_energy_percent": {"F": 62, "Cu": 28, "Zn": 10}}, {"branches": 2, "range_cm-1": [405, 449], "kinetic_energy_percent": {"F": 83, "Cu": 16}}, {"branches": 6, "range_cm-1": [458, 641], "kinetic_energy_percent": {"F": 84, "Cu": 14}}], "zero_point_energy_meV_per_atom": 48.1, "vibrational_free_energy_meV_per_atom": {"50 K": 48, "100 K": 45, "200 K": 30, "298 K": 7, "600 K": -105, "1000 K": -311}, "vibrational_entropy_J_per_K_mol_atoms": {"50 K": 2.9, "100 K": 8.6, "200 K": 19.0, "298 K": 26.9, "600 K": 42.9, "1000 K": 55.3}, "isochoric_heat_capacity_J_per_K_mol_atoms": {"50 K": 5.2, "100 K": 11.4, "200 K": 18.4, "298 K": 21.3, "600 K": 23.9, "1000 K": 24.6}, "isochoric_specific_heat_at_298_K_J_per_g_K": 0.627, "mean_on_site_force_constant_N_per_m": {"Cu": 237, "Zn": 180, "F": 121}, "rms_displacement_along_one_axis_at_298_K_Å": null, "rms_displacement_along_one_axis_at_0_K_Å": null, "rms_displacement_by_axis_at_298_K_Å": null}, "structure": {"cell": {"a": 3.732, "b": 6.616, "c": 6.804, "alpha": 62.28, "beta": 87.82, "gamma": 82.54}, "sites": [["Cu", "1a", 0, 0, 0], ["Cu", "1a", 0.0164, 0.7887, 0.5799], ["Cu", "1a", 0.4589, 0.4767, 0.9882], ["Zn", "1a", 0.4779, 0.2714, 0.5671], ["F", "1a", 0.0653, 0.7343, 0.8769], ["F", "1a", 0.4164, 0.5259, 0.6814], ["F", "1a", 0.4688, 0.4789, 0.2594], ["F", "1a", 0.4973, 0.0246, 0.9587], ["F", "1a", 0.5651, 0.9803, 0.5359], ["F", "1a", 0.9165, 0.3044, 0.0418], ["F", "1a", 0.985, 0.2134, 0.6693], ["F", "1a", 0.9973, 0.7994, 0.3069]], "relaxed_in": "r²SCAN", "starting_structure": "a calculated one from the Alexandria database"}, "ground_state": {"method": "r²SCAN", "program": "dft", "energy_above_hull_meV_per_atom": 76, "magnetic_order": "antiferromagnetic"}, "notes_on_the_results": {"notes": ["No mode is imaginary at the wavevectors that were calculated. Between them the interpolation dips to 6i cm⁻¹ in a few modes, which is probably its own error.", "The zone's boundary is listed only where a wave doubles the cell. The softest mode there has 43% of its kinetic energy on F, 35% on Cu and 22% on Zn.", "The displacements are unsettled and may be far off, and the sums at 50 to 200 K are less sure than the rest, since they rest on the longest waves, which the interpolation makes too soft.", "The forces are those of its calculated antiferromagnetic order at 0 K.", "The remaining notes are on the crystal's structure and ground state.", "The crystal's relaxation began in space group Cm with 12 atoms in the primitive cell, and didn't keep that symmetry.", "Without a U, the gap in r²SCAN of a compound with moments on an open d shell can be several times too narrow."]}, "run_times": {"this_property": ["r²SCAN single point, 325 runs (spin-polarised): from 27 s (24 atoms, 120 k-points) to 4.5 min (48 atoms, 60 k-points) on 16 vCPUs, summing to 6.8 h.", "PBEsol+U single point, 3 runs (24 atoms, spin-polarised): from 14 s (36 k-points) to 1.7 min (150 k-points) on 16 vCPUs (Intel Xeon), summing to 2.2 min.", "PBEsol+U single point, 2 runs (24 atoms, 3×3×3 k-mesh, spin-polarised, light settings): 41 to 75 s each on 4 vCPUs (Intel Xeon).", "PBEsol+U search for the lowest filling of the orbitals, 2 runs (24 atoms, spin-polarised, light settings): 49 s (8 k-points) and 2.5 min (12 k-points) on 4 vCPUs (Intel Xeon).", "PBEsol+U relaxation, 2 runs (24 atoms, 36 k-points, spin-polarised): 33 s (2 steps) and 92 s (15 steps) on 16 vCPUs (Intel Xeon).", "PBEsol+U single point with band energies, 3 runs (24 atoms, 150 k-points, spin-polarised): from 66 s (bands at 59 k-points) to 2.3 min (bands at 126 k-points) on 16 vCPUs, summing to 4.7 min.", "PBEsol+U DFPT permittivity and Born charges with their ground state (24 atoms, 4×4×4 k-mesh, further k-points of its own for the field's response, spin-polarised): 5.8 min on 16 vCPUs (Intel Xeon).", "phonopy, phonon spectrum and thermal properties from given force constants (12 atoms): 7 s on 4 vCPUs (AMD EPYC).", "phonopy, phonon density of states from given force constants (12 atoms): 3 s on 4 vCPUs (AMD EPYC).", "phonopy, phonon dispersion from given force constants (12 atoms): 3 s on 4 vCPUs (AMD EPYC).", "Together these used 112 vCPU-hours."]}}